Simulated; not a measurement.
{"material": "amorphous SiO₂/largely crystalline HfO₂ with an oxide layer of Th, at 10.9×10¹⁴ cations/cm²", "family": "thinner and thicker dipole layers between amorphous silica and largely crystalline hafnia", "design": {"dopant": "Th", "codopant": null, "share": 50, "cations": 12}, "added_cations_1e14_per_cm2": {"Th": 10.88}, "method": "Learned potentials made this structure. NEP89 quenched the two films, and PET-MAD relaxed them, and then, with every mass set to 25 u, melted the middle of the stack at 5000 K, held it at 3200 K for 4.5 ps, cooled it to 1400 K in 9 ps and then to 100 K, and relaxed it. r²SCAN at 500 eV (PAW, Γ point, dipole correction) then relaxed it for up to 12 steps, towards 0.12 eV/Å. Atoms tagged 0 stayed where the potentials put them, and those tagged 2 moved as one body. The undoped stacks' and crystalline oxides' values were calculated beforehand in the DFT code, with the same PAW files. A threshold shift is the vacuum step of a blank, which is the same stack with a layer of HfO₂, less this stack's. The blank's layer has as many cations as this one. What HSE06 adds to the blank is taken from a blank with eight. No cell was tested for whether bonds still join the silica to the hafnia.", "check_against_measurements": "At this dose the method failed its check. With La, Al and Y, mean shifts from the blank were 0.37 V off, where predicting no shift gives 0.29, though the three came out in the measured order. From the stack with no layer, which wasn't the check's zero, they were 0.20 V off. The measured values were interpolated or scaled from other doses, and the other elements and quantities are unchecked at this one. No measured shift was compared for Th.", "limits": "There is no silicon channel, gate metal or fixed charge, and the layer was put at the interface by hand. The potentials have no explicit long-range electrostatics. PET-MAD's energies favour large dipoles more than r²SCAN's do, so it probably exaggerates differences between layers. The slab's free faces can set its gap. The melt's height is fixed by an assumed volume for each oxide, which the added thickness mostly repeats.", "note": "This is one small glass. Its step scatters from glass to glass by 0.6 to 1.2 V, depending on the layer, so only the mean of many is a prediction. A state's shares are as the DFT code divides it among the atoms, and another division would give other shares.", "zero_of_the_shifts": "The blank only adds HfO₂ to HfO₂, which should shift nothing, yet its vacuum step lies 0.41 ± 0.05 V from that of the stack with no layer, for an unknown cause. So the zero of these shifts is unsure by about that much, and those from the blank were mostly more negative than the measured ones.", "threshold_shift_of_all_cells_V": {"mean": -0.515, "standard_error": 0.069, "cells": 127, "mean_from_the_stack_with_no_layer": -0.105}, "r2SCAN": {"vacuum_step_hafnia_less_silica_eV": -0.54, "slab_gap_eV": 3.993, "highest_filled_state_shares": {"O": 0.95, "Si": 0.0, "Hf": 0.04, "Th": 0.0}, "lowest_empty_state_shares": {"O": 0.38, "Si": 0.03, "Hf": 0.05, "Th": 0.55}, "threshold_shift_V": -0.985, "largest_force_left_eV_per_angstrom": 0.109, "dopants": {"Th": {"effective_coordination_number": 5.97, "oxygen_bond_angstrom": 2.353, "share_of_its_oxygens_on_Si": 0.33, "share_of_its_oxygens_on_Hf": 0.7}}, "Si_O_Si_bridges": 39, "oxygens_on_one_Si": 18, "O_O_bonds": 0}, "structure_from_the_learned_potentials": {"cell_angstrom": [10.5, 10.5, 31.0], "elements": "O O Si Si O O O O O Si O O O Si Si Si O O Si O Si O O Si O Si O Si O O O O O O O Si Si O Si O Si Si Si O O O Si Si O Si O O O O Si O O Si O O O O O O Si O O O O O Si O Hf O O O O Hf Hf Hf O O O O O Hf O Hf O Hf O O O O Hf Hf O O Hf O O O Hf Hf Hf O O O O Hf O O Hf O O Hf Hf O O O O O O O O Hf O Hf O O O O Hf O O O Hf Hf O Hf O O Hf O O O Th O O Th O O O O O O Th O Th Th Th O O O O Th Th Th O O O Th O O O Th O O Th O", "tags": "010111000101001111101011001110110110000000100001010000011011101101010011221212221111212121112222121211121222112221121122122111121112122122211212111111111111111111111111111111111111", "positions_angstrom": [[4.548, 9.423, 6.068], [9.933, 3.464, 9.134], [1.286, 8.733, 8.677], [0.422, 2.239, 9.62], [3.337, 9.17, 12.284], [3.713, 0.491, 10.388], [8.358, 1.677, 8.238], [8.595, 7.397, 7.532], [8.01, 4.345, 7.343], [5.14, 6.822, 9.805], [7.079, 8.586, 5.578], [4.347, 3.236, 10.258], [4.397, 6.359, 8.455], [4.321, 5.8, 6.958], [6.06, 8.906, 15.783], [1.539, 5.13, 12.5], [8.259, 8.828, 9.784], [7.702, 4.175, 17.408], [6.806, 4.421, 16.024], [0.946, 1.65, 8.22], [8.141, 7.37, 9.097], [2.76, 8.645, 7.99], [6.348, 1.151, 9.645], [4.451, 9.659, 11.161], [8.089, 6.135, 5.352], [7.242, 4.876, 5.999], [6.665, 6.799, 9.344], [3.506, 1.996, 9.684], [1.904, 6.236, 13.682], [6.336, 0.711, 5.096], [7.615, 1.709, 12.597], [4.755, 8.348, 10.252], [6.229, 2.314, 7.136], [5.288, 3.536, 12.639], [10.153, 1.36, 10.753], [0.662, 1.818, 6.61], [0.393, 9.435, 6.002], [3.767, 2.085, 8.07], [6.037, 2.273, 5.538], [2.039, 2.406, 6.034], [8.977, 3.139, 7.807], [6.831, 1.205, 8.136], [9.924, 8.261, 12.844], [0.237, 0.528, 5.703], [6.647, 10.227, 7.515], [4.456, 2.57, 5.397], [3.451, 2.866, 6.653], [8.486, 6.961, 15.173], [1.895, 8.942, 5.561], [0.026, 6.643, 10.275], [9.952, 2.892, 6.524], [6.951, 3.549, 5.026], [3.434, 4.455, 6.935], [9.718, 8.455, 5.409], [8.378, 7.651, 5.944], [2.905, 4.379, 12.152], [0.923, 5.518, 11.026], [3.227, 8.516, 6.416], [9.026, 7.15, 13.625], [10.456, 7.775, 11.433], [9.147, 9.674, 12.728], [3.613, 6.975, 6.088], [3.049, 1.276, 13.219], [4.838, 5.754, 11.01], [6.135, 9.835, 6.018], [9.023, 6.231, 9.9], [0.512, 7.299, 8.854], [7.458, 5.739, 15.296], [0.296, 9.447, 7.616], [5.799, 5.492, 6.392], [4.39, 4.255, 11.528], [1.384, 9.561, 10.039], [1.512, 0.28, 24.444], [5.346, 9.034, 23.965], [6.601, 7.239, 22.349], [0.143, 0.284, 25.917], [0.962, 9.33, 20.047], [9.349, 2.03, 25.544], [1.511, 7.28, 24.443], [9.349, 9.028, 25.547], [0.374, 8.989, 17.414], [5.584, 2.46, 17.953], [9.19, 0.423, 21.597], [4.264, 1.91, 15.424], [5.392, 7.283, 25.923], [2.724, 8.414, 20.709], [8.203, 0.28, 25.972], [5.733, 5.566, 21.571], [2.624, 2.03, 24.16], [2.399, 4.429, 20.372], [6.398, 3.557, 22.356], [4.034, 4.408, 21.563], [0.144, 7.283, 25.917], [8.203, 3.781, 25.971], [4.096, 9.029, 25.548], [6.76, 7.28, 24.449], [9.914, 3.781, 15.696], [0.096, 5.536, 23.96], [1.522, 10.454, 18.265], [7.872, 2.03, 24.16], [2.35, 6.701, 16.317], [0.444, 1.359, 19.166], [2.255, 1.461, 15.092], [1.511, 3.78, 24.443], [0.509, 6.983, 18.086], [8.203, 7.279, 25.974], [5.392, 0.282, 25.921], [7.872, 5.531, 24.16], [2.197, 6.659, 19.418], [6.729, 3.723, 19.128], [7.874, 9.03, 24.161], [5.392, 3.782, 25.923], [4.096, 5.53, 25.549], [1.434, 4.008, 22.245], [9.123, 3.273, 22.031], [4.096, 2.029, 25.55], [5.746, 8.993, 21.705], [3.244, 9.131, 18.682], [0.097, 9.035, 23.96], [5.346, 5.535, 23.966], [5.422, 5.334, 19.409], [0.143, 3.782, 25.915], [2.951, 3.781, 25.971], [9.22, 7.624, 21.935], [7.505, 5.06, 20.626], [7.756, 1.915, 21.552], [4.453, 7.359, 21.008], [6.761, 0.279, 24.449], [1.39, 0.175, 22.382], [5.978, 2.041, 20.332], [2.327, 9.944, 15.465], [2.951, 0.28, 25.972], [1.009, 5.099, 15.437], [0.096, 2.035, 23.958], [2.625, 9.031, 24.157], [3.09, 1.285, 17.729], [9.348, 5.53, 25.545], [6.76, 3.781, 24.449], [5.345, 2.036, 23.965], [3.924, 3.072, 17.087], [9.874, 6.844, 16.008], [2.95, 7.28, 25.97], [10.38, 9.167, 21.856], [2.624, 5.531, 24.158], [2.73, 2.435, 20.457], [5.287, 9.541, 14.508], [9.108, 2.689, 13.96], [4.011, 10.052, 21.207], [1.495, 7.68, 22.134], [5.529, 1.573, 13.634], [7.648, 8.349, 15.526], [2.218, 3.502, 15.727], [3.146, 4.382, 18.402], [5.246, 4.721, 16.508], [0.416, 4.035, 19.9], [6.949, 3.21, 14.965], [10.037, 3.093, 17.963], [5.01, 7.675, 16.151], [1.5, 0.176, 11.926], [9.581, 5.541, 21.492], [3.147, 8.183, 14.525], [0.628, 5.068, 17.455], [0.481, 4.263, 13.386], [6.484, 0.396, 22.355], [8.361, 2.565, 19.566], [7.927, 0.18, 10.942], [0.492, 2.021, 21.441], [4.391, 2.087, 21.925], [8.586, 1.005, 15.282], [1.95, 2.301, 10.301], [6.39, 9.41, 19.921], [4.096, 6.489, 17.97], [6.184, 9.936, 16.998], [0.639, 1.108, 16.617], [0.5, 1.163, 13.933], [5.117, 0.216, 18.747], [5.762, 10.268, 11.875], [9.77, 6.588, 19.424], [10.035, 9.979, 15.457], [0.77, 8.767, 13.673]]}, "structure_after_r2SCAN": {"cell_angstrom": [10.5, 10.5, 31.0], "elements": "O O Si Si O O O O O Si O O O Si Si Si O O Si O Si O O Si O Si O Si O O O O O O O Si Si O Si O Si Si Si O O O Si Si O Si O O O O Si O O Si O O O O O O Si O O O O O Si O Hf O O O O Hf Hf Hf O O O O O Hf O Hf O Hf O O O O Hf Hf O O Hf O O O Hf Hf Hf O O O O Hf O O Hf O O Hf Hf O O O O O O O O Hf O Hf O O O O Hf O O O Hf Hf O Hf O O Hf O O O Th O O Th O O O O O O Th O Th Th Th O O O O Th Th Th O O O Th O O O Th O O Th O", "tags": "010111000101001111101011001110110110000000100001010000011011101101010011221212221111212121112222121211121222112221121122122111121112122122211212111111111111111111111111111111111111", "positions_angstrom": [[4.548, 9.423, 6.068], [9.95, 3.505, 9.104], [1.286, 8.733, 8.677], [0.472, 2.315, 9.598], [3.422, 9.278, 12.224], [3.766, 0.575, 10.369], [8.358, 1.677, 8.238], [8.595, 7.397, 7.532], [8.01, 4.345, 7.343], [5.163, 6.898, 9.76], [7.079, 8.586, 5.578], [4.404, 3.331, 10.208], [4.397, 6.359, 8.455], [4.321, 5.8, 6.958], [6.192, 9.197, 15.704], [1.648, 5.237, 12.427], [8.334, 8.861, 9.784], [7.798, 4.472, 17.303], [6.915, 4.691, 15.914], [0.946, 1.65, 8.22], [8.177, 7.407, 9.108], [2.76, 8.645, 7.99], [6.344, 1.199, 9.634], [4.531, 9.738, 11.099], [8.089, 6.135, 5.352], [7.242, 4.876, 5.999], [6.686, 6.861, 9.304], [3.564, 2.075, 9.678], [2.02, 6.389, 13.558], [6.336, 0.711, 5.096], [7.712, 1.776, 12.564], [4.775, 8.436, 10.157], [6.229, 2.314, 7.136], [5.435, 3.683, 12.551], [10.222, 1.461, 10.751], [0.662, 1.818, 6.61], [0.393, 9.435, 6.002], [3.767, 2.085, 8.07], [6.037, 2.273, 5.538], [2.039, 2.406, 6.034], [8.977, 3.139, 7.807], [6.831, 1.205, 8.136], [10.068, 8.385, 12.8], [0.237, 0.528, 5.703], [6.647, 10.227, 7.515], [4.456, 2.57, 5.397], [3.451, 2.866, 6.653], [8.585, 7.242, 15.144], [1.895, 8.942, 5.561], [0.056, 6.645, 10.272], [9.952, 2.892, 6.524], [6.951, 3.549, 5.026], [3.434, 4.455, 6.935], [9.718, 8.455, 5.409], [8.378, 7.651, 5.944], [2.996, 4.434, 12.134], [1.023, 5.525, 10.932], [3.227, 8.516, 6.416], [9.13, 7.333, 13.599], [10.564, 7.757, 11.441], [9.33, 9.806, 12.604], [3.613, 6.975, 6.088], [3.184, 1.413, 13.14], [4.875, 5.868, 10.988], [6.135, 9.835, 6.018], [9.036, 6.256, 9.93], [0.512, 7.299, 8.854], [7.548, 6.036, 15.229], [0.296, 9.447, 7.616], [5.799, 5.492, 6.392], [4.474, 4.354, 11.482], [1.39, 9.594, 10.026], [1.693, 0.781, 24.363], [5.528, 9.535, 23.884], [6.783, 7.708, 22.261], [0.324, 0.785, 25.836], [1.171, 9.782, 19.995], [9.53, 2.53, 25.463], [1.692, 7.781, 24.362], [9.53, 9.529, 25.466], [0.554, 9.31, 17.381], [5.701, 2.803, 17.868], [9.38, 0.911, 21.545], [4.363, 2.191, 15.336], [5.573, 7.784, 25.842], [2.916, 8.838, 20.622], [8.385, 0.78, 25.891], [5.899, 6.045, 21.464], [2.805, 2.531, 24.079], [2.544, 4.876, 20.255], [6.564, 4.038, 22.276], [4.196, 4.888, 21.433], [0.325, 7.784, 25.836], [8.384, 4.281, 25.89], [4.277, 9.529, 25.467], [6.941, 7.781, 24.368], [10.003, 4.062, 15.606], [0.278, 6.037, 23.879], [1.679, 10.822, 18.21], [8.053, 2.531, 24.08], [2.489, 7.007, 16.204], [0.604, 1.763, 19.084], [2.386, 1.694, 15.005], [1.692, 4.281, 24.362], [0.623, 7.294, 17.974], [8.384, 7.78, 25.893], [5.573, 0.783, 25.84], [8.054, 6.032, 24.079], [2.336, 7.027, 19.339], [6.834, 4.114, 19.042], [8.055, 9.53, 24.08], [5.573, 4.283, 25.842], [4.277, 6.03, 25.468], [1.612, 4.48, 22.153], [9.296, 3.745, 21.957], [4.278, 2.53, 25.469], [5.937, 9.466, 21.631], [3.438, 9.483, 18.578], [0.278, 9.535, 23.879], [5.527, 6.036, 23.885], [5.578, 5.754, 19.267], [0.324, 4.282, 25.834], [3.132, 4.282, 25.89], [9.418, 8.116, 21.825], [7.644, 5.512, 20.521], [7.906, 2.396, 21.487], [4.657, 7.803, 20.888], [6.942, 0.78, 24.368], [1.602, 0.678, 22.304], [6.097, 2.501, 20.272], [2.448, 10.184, 15.374], [3.133, 0.78, 25.891], [1.12, 5.318, 15.336], [0.278, 2.536, 23.877], [2.806, 9.531, 24.076], [3.236, 1.626, 17.676], [9.529, 6.031, 25.464], [6.941, 4.281, 24.368], [5.526, 2.536, 23.884], [4.043, 3.415, 16.982], [9.962, 7.203, 15.994], [3.132, 7.781, 25.889], [10.568, 9.649, 21.789], [2.805, 6.031, 24.078], [2.895, 2.874, 20.377], [5.449, 9.86, 14.432], [9.206, 2.881, 13.893], [4.209, 10.486, 21.055], [1.7, 8.167, 22.076], [5.61, 1.702, 13.565], [7.772, 8.653, 15.444], [2.318, 3.757, 15.651], [3.305, 4.763, 18.293], [5.352, 5.0, 16.35], [0.571, 4.446, 19.814], [7.094, 3.478, 14.863], [10.161, 3.428, 17.888], [5.16, 7.94, 16.013], [1.576, 0.312, 11.889], [9.71, 5.995, 21.421], [3.247, 8.379, 14.45], [0.765, 5.373, 17.336], [0.568, 4.418, 13.315], [6.651, 0.874, 22.282], [8.494, 2.998, 19.512], [8.009, 0.259, 10.914], [0.657, 2.486, 21.373], [4.523, 2.59, 21.87], [8.759, 1.235, 15.278], [2.004, 2.398, 10.257], [6.626, 9.886, 19.877], [4.232, 6.873, 17.881], [6.267, 10.186, 16.951], [0.795, 1.383, 16.534], [0.615, 1.363, 13.84], [5.261, 0.6, 18.687], [5.869, 10.291, 11.797], [9.896, 6.964, 19.314], [10.196, 10.194, 15.44], [0.897, 8.921, 13.627]]}, "run_times": ["melt and quench of 2 cells with the learned potential PET-MAD, 64 runs (180 atoms): 2,198 to 5,347 s each on 4 vCPUs (AMD EPYC, Intel Xeon).", "r²SCAN relaxation, 127 runs (180 atoms): 214 to 1,680 s each on 16 vCPUs (AMD EPYC, Intel Xeon).", "HSE06 single point, 4 runs (180 atoms): 546 to 1,137 s each on 16 vCPUs (AMD EPYC, Intel Xeon)."]}